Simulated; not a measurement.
{"formula": "CsB3O5", "space_group": "P2_12_12_1", "property": "an insulator's quasiparticle gap, with spin–orbit coupling", "method": {"name": "G₀W₀ with spin–orbit coupling, starting from the crystal as relaxed in r²SCAN", "program": "dft", "run_in": "G₀W₀ with spin–orbit coupling", "as_run": ["G₀W₀ from r²SCAN, by the DFT code, on the structure that r²SCAN relaxed in the DFT code, with the screening's full dependence on frequency and without phonons. Each band edge is then moved as spin–orbit coupling moves it in r²SCAN."], "by_quantity": ["band gap, least direct gap: G₀W₀ from r²SCAN, plus r²SCAN's shift by spin–orbit coupling"], "in_general": "One step of many-body perturbation theory corrects the band edges, usually r²SCAN's. With elements beyond Ni, each then moves as spin–orbit coupling moves it in r²SCAN. Excitons and phonons are left out. On 23 heavy-atom crystals it missed measured gaps by 0.2 eV on average and 0.9 at worst, mostly too wide. Beyond those, CsF's was 0.8 too narrow. Copper's filled d levels make gaps about 1 eV too narrow, probably partly because our basis is incomplete. The DFT code calculates the quasiparticle levels, and r²SCAN's with and without the coupling. Our own scripts extrapolate the first in plane waves and k-points, interpolate them onto the crystal's denser bands, and add the coupling's effect.", "caveats": ["Leaving out phonons usually makes such a gap too wide, but G₀W₀ itself can fall short here, and the two errors then partly cancel: against measured gaps with the phonons' narrowing removed, G₀W₀ from r²SCAN was 0.3 eV too narrow in MgO and 0.9 in LiF.", "No parameter was fitted to measurement, but r²SCAN is G₀W₀'s usual start here because it came nearest to measured gaps in tests, which may have included this crystal."]}, "notes": ["G₀W₀ from r²SCAN, by the DFT code, on the structure that r²SCAN relaxed in the DFT code, with the screening's full dependence on frequency and without phonons. Each band edge is then moved as spin–orbit coupling moves it in r²SCAN.", "Leaving out phonons usually makes such a gap too wide, but G₀W₀ itself can fall short here, and the two errors then partly cancel: against measured gaps with the phonons' narrowing removed, G₀W₀ from r²SCAN was 0.3 eV too narrow in MgO and 0.9 in LiF."], "structure": {"cell": {"a": 6.047, "b": 8.48, "c": 9.599}, "sites": [["Cs", "4a", 0.0072, 0.2359, 0.1326], ["B", "4a", 0.0306, 0.9255, 0.8038], ["B", "4a", 0.071, 0.1472, 0.6445], ["B", "4a", 0.2364, 0.6275, 0.033], ["O", "4a", 0.0447, 0.7697, 0.7745], ["O", "4a", 0.0891, 0.5619, 0.944], ["O", "4a", 0.1277, 0.4804, 0.6026], ["O", "4a", 0.1682, 0.03, 0.7387], ["O", "4a", 0.2502, 0.2159, 0.5608]], "relaxed_in": "r²SCAN", "starting_structure": "a measured one from the Crystallography Open Database"}, "values": {"band_gap_by_G₀W₀_plus_r²SCAN's_shift_by_spin–orbit_coupling_in_eV": 8.85, "least_direct_gap_by_G₀W₀_plus_r²SCAN's_shift_by_spin–orbit_coupling_in_eV": 8.89, "excess_of_the_least_direct_gap_over_the_band_gap_by_G₀W₀_plus_r²SCAN's_shift_by_spin–orbit_coupling_in_eV": 0.04}, "notes_on_the_results": {"notes": ["Band gap in G₀W₀, with spin–orbit coupling: 8.85 eV, indirect, from the zone-boundary point k = (0, 0.5, 0) to Γ. The least direct gap is 8.89 eV, at Γ. Other k-points, in another valley or along a flat band, lie so near an edge in energy that whether the gap is direct is too close to tell. Taken at face value, the valence band is 0.03 eV lower at the zone-boundary point k = (0, 0.5, 0.5) than at the zone-boundary point k = (0, 0.5, 0). Here k is in the reciprocal axes of the conventional cell. Without the coupling the band gap is 8.85 eV. The steps and the error that follow are of that gap.", "In r²SCAN, G₀W₀'s two edge states lie 6.15 eV apart. With bare exact exchange in place of r²SCAN's exchange and correlation they would lie 15.3 eV apart, so screening takes back 6.5 eV. The quasiparticles' weights Z are 0.81 at the top and 0.88 at the bottom.", "Convergence: 16 k-points, with the screening and the empty bands cut off at 100 eV, give an unconverged 8.11 eV. Extrapolating the mesh, from 8 and 16 points, changes that by 0.00 eV. Extrapolating the basis, by runs with harder PAW files and cutoffs of up to 260 eV on a coarser mesh, and by a remainder that is fitted to higher cutoffs in small cells, changes it by +0.75 eV. The numerical error is about ±0.12 eV, mostly from the basis."], "on_the_method": {"caveats": ["The numerical error is about ±0.12 eV, mostly from the basis."], "uncertainty_of_the_calculation": {"band gap": "0.12 eV"}}}, "run_times": {"this_calculation": ["G₀W₀@r²SCAN quasiparticle energies with their ground state, 3 runs (36 atoms): from 75 s (16 k-points, 1,214 bands, 100 eV screening cutoff) to 90 s (8 k-points, 1,214 bands, 100 eV screening cutoff) on 16 vCPUs, summing to 4.2 min.", "G₀W₀@r²SCAN quasiparticle energies with their ground state, 2 runs (36 atoms, 2 k-points): 36 s (1,214 bands, 100 eV screening cutoff) and 2.1 min (1,299 bands, 105 eV screening cutoff) on 4 vCPUs (AMD EPYC).", "G₀W₀@r²SCAN quasiparticle energies with their ground state (36 atoms, 2 k-points, 4,782 bands, 260 eV screening cutoff): 2.4 min on 60 vCPUs (AMD EPYC).", "r²SCAN single point with band energies (36 atoms, 24 k-points, bands at 2 k-points): 13 s on 4 vCPUs (AMD EPYC).", "r²SCAN+SOC single point with band energies (36 atoms, 24 k-points, with a search for the band edges over many further k-points): 32 s on 16 vCPUs (AMD EPYC).", "Together these used 3.9 vCPU-hours."]}}